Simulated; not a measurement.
{"formula": "Rb2KCrF6", "space_group": "I4/m", "property": "magnetic ground state among collinear orders", "method": {"name": "r²SCAN+U (U = 1 eV on Cr)", "program": "dft", "known_error": "On oxides and halides with a U in our tests, it told rightly whether a magnet has a net moment or is an antiferromagnet in 158 of 184, missed measured ordered moments by 0.3 μB on average, and gave an order to 10 of 11 that really have none. Its competing phases and elements may have used any of our builds. Put on one zero, their energies agreed within 0.13 meV per atom in nine of ten, but about one magnetic run in fifty ended in another state."}, "notes": ["The moments are spins alone, and a site's is that within a sphere whose radius is about 0.4 of its atom's shortest bond.", "A label such as Cr1 counts that element's sites, in the structure's order.", "In our tests on five chlorides and bromides, the gap in r²SCAN with a U was up to 1.5 eV too narrow. We have tested no fluoride, whose gap may be several eV too narrow."], "caution": "Some of these results are doubtful; see the notes after them.", "values": {"magnetic_order": "ferromagnetic", "kind_of_order_is_decided_in_this_method": false, "net_moment_μB_per_formula_unit": 3.0, "magnetisation_T": 0.21, "site_moments_μB": {"Cr1": 2.41, "Cr2": 2.39}, "list_of_orders": [{"order": "spins opposed in none of the Cr2–Cr2 pairs at 5.99 Å, all at 6.13 Å and none of the Cr1–Cr2 pairs at 6.17 Å", "energy_meV_per_magnetic_atom": -0.1}, {"order": "spins opposed in all of the Cr2–Cr2 pairs at 5.99 Å, half at 6.13 Å and none of the Cr1–Cr2 pairs at 6.17 Å", "energy_meV_per_magnetic_atom": -0.1}, {"order": "spins opposed in none of the Cr2–Cr2 pairs at 5.99 Å, all at 6.13 Å and half of the Cr1–Cr2 pairs at 6.17 Å", "energy_meV_per_magnetic_atom": -0.1}, {"order": "parallel spins", "energy_meV_per_magnetic_atom": 0}]}, "structure": {"cell": {"a": 13.723, "c": 8.883}, "sites": [["Rb", "4d", 0, 0.5, 0.25], ["Rb", "16i", 0.1062, 0.2124, 0.2255], ["K", "2a", 0, 0, 0], ["K", "8h", 0.237, 0.4129, 0], ["Cr", "2b", 0, 0, 0.5], ["Cr", "8h", 0.0951, 0.6962, 0], ["F", "4e", 0, 0, 0.2846], ["F", "8h", 0.0386, 0.3463, 0], ["F", "8h", 0.0522, 0.8284, 0], ["F", "8h", 0.1375, 0.5648, 0], ["F", "8h", 0.228, 0.7413, 0], ["F", "8h", 0.3743, 0.5624, 0], ["F", "16i", 0.0958, 0.6991, 0.2169]], "relaxed_in": "r²SCAN+U (U = 1 eV on Cr)", "starting_structure": "a calculated one from the Materials Project"}, "ground_state": {"method": "r²SCAN+U", "program": "dft", "energy_above_hull_meV_per_atom": 0}, "notes_on_the_results": {"notes": ["By their coarse meshes of k-points, the list's energies can be several meV off.", "The lowest orders that were compared lie within 1 meV per magnetic atom of each other, so in this method the crystal would order only below about 10 K, if at all, unless other pairs of spins couple more strongly.", "The magnetic order is undecided, since the lowest states are too close to rank with confidence. One of them has opposed spins and no net moment, and the values are for another.", "No state is clearly lower than this one, of those found from 12 collinear starts. The list's distances and energies, per Cr, are from rougher runs with fewer k-points, on the structure relaxed from parallel spins. With the full k-points, and relaxed only where that promised a gain, the best other state lies 0.1 meV per Cr lower. That is so slight that parallel spins are shown by convention. The gap depends on the order: in r²SCAN+U and on the same k-points, another state, with opposed spins and no net moment, has a gap that is 0.07 eV wider. The list leaves out further states, from −0.1 up."]}}